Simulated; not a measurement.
{"formula": "Y(CO3)F", "space_group": "P-62m", "property": "relaxed structure and formation energy", "method": {"name": "r²SCAN", "program": "dft", "known_error": "On oxides and halides in our tests, it missed measured formation enthalpies by 0.07 eV per atom and volumes by 1% on average. Its competing phases and elements may have used any of our builds. Put on one zero, their energies agreed within 0.13 meV per atom in nine of ten, but about one magnetic run in fifty ended in another state."}, "notes": ["A learned potential took the relaxation's first steps, and DFT finished it. No distortion of lower symmetry was looked for, except any that an order of spins or orbitals brings, so the crystal may be unstable against one.", "The hull is built from a list of measured and predicted phases of these elements, in the same method. Most of those were relaxed by a learned potential and then loosely by DFT, which in a few left the potential's cell as it was.", "In our tests the cohesive energies of 22 transition metals missed by 0.4 eV per atom on average, and a compound carries its elements' errors in proportion.", "A label such as O1 counts that element's sites, in the structure's order.", "The formation energy is relative to hcp Y (ferromagnetic in r²SCAN, unlike the real metal; the moments lower that metal by about 40 meV per Y atom), graphite, O₂ molecules and F₂ molecules.", "The gap in r²SCAN is typically 20 to 30% too narrow, by our tests."], "structure": {"cell": {"a": 6.873, "c": 4.757}, "sites": [["Y", "3f", 0.3229, 0, 0], ["C", "3g", 0.6036, 0, 0.5], ["O", "3g", 0.4162, 0, 0.5], ["O", "6i", 0.6916, 0, 0.2641], ["F", "1a", 0, 0, 0], ["F", "2c", "1/3", "2/3", 0]], "relaxed_in": "r²SCAN", "before_relaxation": {"source": "a guess, made by putting other elements into another crystal's structure, and relaxing or resizing it with learned potentials", "space_group": "P-62m", "cell": {"a": 6.885, "c": 4.744}, "sites": [["Y", "3f", 0.3246, 0, 0], ["C", "3g", 0.6025, 0, 0.5], ["O", "3g", 0.415, 0, 0.5], ["O", "6i", 0.69, 0, 0.2636], ["F", "1a", 0, 0, 0], ["F", "2c", "1/3", "2/3", 0]]}}, "values": {"formation_energy_eV_per_atom": -2.87, "energy_above_hull_meV_per_atom": 44, "cohesive_energy_eV_per_atom": 6.39, "band_gap_eV": 5.3, "gap_is_direct": false, "least_direct_gap_eV": 5.64, "density_g_per_cm3": 4.3, "volume_Å3_per_atom": 10.81, "magnetic_order": "none", "dimensions_of_bonding": 3, "is_polar": false, "nearest_neighbours_Å": {"C–O": 1.27, "Y–F": 2.22}, "neighbours": {"Y": "3 F (1 at 2.22 and 2 at 2.33 Å) and 8 O (2 at 2.46, 4 at 2.51 and 2 at 2.83 Å)", "C": "3 O (2 at 1.27 and 1 at 1.29 Å)", "O1": "1 C at 1.29 Å and 2 Y at 2.46 Å", "O2": "1 C at 1.27 Å and 3 Y (2 at 2.51 and 1 at 2.83 Å)", "F1": "3 Y at 2.22 Å", "F2": "3 Y at 2.33 Å"}, "shortest_distances_of_other_pairs_Å": {"Y–C": 3.06, "Y–Y": 3.84}, "lowest_mixture_of_other_formulas": [{"formula": "Y2(CO3)3", "space_group": "I2_13", "share_of_atoms": 0.778, "formation_energy_eV_per_atom": -2.433, "structure_is_by_analogy": true}, {"formula": "YF3", "space_group": "Pnma", "share_of_atoms": 0.222, "formation_energy_eV_per_atom": -4.486, "structure_is_from": "the Materials Project"}], "energy_above_that_mixture_meV_per_atom": 19}, "notes_on_the_results": {"notes": ["Through its 8 O and 3 F, Y shares faces with 6 Y, edges with 2 C, and corners with 2 Y and 4 C. Through its 3 O, C shares edges with 2 Y, and corners with 4 Y.", "The crystal lies 44 meV per atom above another structure of this formula, one from our own calculations in space group P-62c. That structure has a formation energy of −2.914 eV per atom and 10.5 Å³ per atom, and is listed with 36 atoms in its primitive cell. On its own mesh of k-points, that structure's gap is 5.3 eV in r²SCAN.", "The relaxed crystal is itself among the listed phases, one built by analogy with a form of LaCO₃F.", "No moments survive from a start with parallel spins.", "The band gap is indirect, from M to L. The least direct gap lies at M."]}, "run_times": {"relaxation_and_ground_state": ["The learned potential PET-MAD, first guess at the structure, which DFT may not use (18 atoms): 16 s on 4 vCPUs (AMD EPYC).", "r²SCAN single point, 2 runs (18 atoms): 14 s (80 k-points, spin-polarised) and 18 s (288 k-points) on 4 vCPUs (AMD EPYC).", "r²SCAN relaxation (18 atoms, 80 k-points, 7 steps): 17 s on 4 vCPUs (AMD EPYC).", "r²SCAN single point with band energies, 2 runs (18 atoms, 80 k-points): 13 s (bands at 19 k-points) and 18 s (bands at 47 k-points) on 4 vCPUs (AMD EPYC).", "Together these used 6.4 vCPU-minutes."]}}